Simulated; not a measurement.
{"formula": "CaS", "space_group": "Fm-3m", "property": "the cohesive energy, and the share of it that comes from correlation", "method": {"name": "AFQMC on cohesion, starting from the crystal as relaxed in r²SCAN", "program": "Our DFT code; VASP 6.6.1", "as_run": ["Our DFT code calculated the energy by auxiliary-field quantum Monte Carlo (AFQMC) for the structure that r²SCAN relaxed, in a supercell of 8 atoms at one k-point, with a basis made from PBEsol's orbitals. VASP carried it to the infinite crystal by the random-phase approximation (RPA) on Hartree–Fock orbitals."], "by_quantity": ["cohesive energy: AFQMC"], "in_general": "Auxiliary-field quantum Monte Carlo (AFQMC), without a constraint, in a supercell of up to 168 electrons, carried to the infinite crystal by Hartree–Fock and the random-phase approximation (RPA). It leaves out vibrations and spin–orbit coupling. Our DFT code does the random walk, with harder atomic datasets than a ground state's, at their own cutoff. VASP gives Hartree–Fock and the RPA. Our own scripts choose the supercells, extrapolate in the basis and the k-mesh, and add the parts.", "caveats": ["The error is judged from tests against measurements, the walk's noise and the supercell's shape."]}, "notes": ["Our DFT code calculated the energy by auxiliary-field quantum Monte Carlo (AFQMC) for the structure that r²SCAN relaxed, in a supercell of 8 atoms at one k-point, with a basis made from PBEsol's orbitals. VASP carried it to the infinite crystal by the random-phase approximation (RPA) on Hartree–Fock orbitals.", "The error is judged from tests against measurements, the walk's noise and the supercell's shape. Much of it cancels between two forms of one formula, whose corrections have differed by about 0.02 eV per atom in our runs. The walk had 182 orbitals, and was carried to a complete basis by walking with more for each electron in a cell of 2 atoms."], "caution": "Some of these results are doubtful; see the notes after them.", "values": {"cohesive_energy_by_AFQMC_in_eV_per_atom": 4.91, "correction_by_AFQMC_to_the_cohesive_energy_in_eV_per_atom": -0.07, "share_of_the_cohesive_energy_that_comes_from_correlation_in_%": 27}, "structure": {"cell": {"a": 5.696}, "sites": [["Ca", "4a", 0, 0, 0], ["S", "4b", 0.5, 0.5, 0.5]], "relaxed_in": "r²SCAN", "starting_structure": "a measured one from the Crystallography Open Database"}, "notes_on_the_results": {"notes": ["Cohesive energy by AFQMC: 4.91 ± 0.06 eV per atom, from free atoms that are calculated in the same way, without zero-point motion.", "r²SCAN itself gives 4.98 eV per atom, so the correction by AFQMC is −0.07 ± 0.06.", "That correction is under twice its error, so it doesn't quite settle whether the two methods disagree.", "On the same structure, Hartree–Fock gives 3.59 eV per atom, and with the RPA's correlation on its orbitals it gives 4.67. The walk adds 0.24 to that, since the RPA overstates the free atoms' correlation more than the crystal's. So correlation gives 27 ± 1% of the cohesive energy."], "on_the_method": {"uncertainty_of_the_calculation": {"cohesive energy": "0.06 eV per atom"}}}, "run_times": {"this_calculation": ["Our DFT code, PBEsol ground state (2 atoms, 80 k-points): 1 s on 4 vCPUs (AMD EPYC).", "Our DFT code, free-projection AFQMC energy with its PBEsol orbitals (8 atoms, 1 k-point, 56 correlated electrons, 182 orbitals, statistical error of 0.7 meV per atom): 5.4 min on 32 vCPUs (AMD EPYC).", "Our DFT code, free-projection AFQMC energy with its PBEsol orbitals, 3 runs (2 atoms, 1 k-point, 14 correlated electrons): from 9 s (46 orbitals, statistical error of 1.0 meV per atom) to 2.2 min (161 orbitals, statistical error of 1.4 meV per atom) on 16 vCPUs (AMD EPYC), summing to 2.8 min."]}}